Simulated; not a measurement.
{"formula": "Cs2SnF6", "space_group": "P-3m1", "property": "orbital make-up of the electronic states", "method": {"name": "r²SCAN, with Löwdin's projections of the states", "program": "our DFT code", "known_error": "In our tests on 61 crystals, our DFT code and VASP agreed within 0.05 eV on a centre and 1 point on a share nine times in ten, but another choice of orbitals often changes a share by 10 to 60% of itself, and typically moves a centre by 0.1 eV, or by 0.3 for an early metal's d and 0.7 for a metal's p."}, "notes": ["Our DFT code projects the states on free atoms' orbitals, made orthogonal by Löwdin's method, and our own script averages over energy, so counts and shares are approximate.", "A shell's centre is the mean energy of the middle 80% of its filled states, over all its element's atoms, and its marks are the means around their 10% and 90% points. Its count includes its share of the bonds, so a formally empty shell has one too.", "What a shell has below the lowest energy that is counted, as in the 2s bands of N, O and F, is left out, so its count can be short.", "Energies are from the valence-band top, and states are counted down to −12 eV, or −17 for Cs 5p and Sn 5s. A shell may have gaps between its marks, so its centre is a mean and needn't be a level. Weight in a distant band can pull a mark far out, and the centre too.", "The shares of the highest filled and the lowest empty state are means over any states that are degenerate with them. Those within 0.3 eV can differ, since a flatter band nearby can outweigh that state.", "The empty d shell of Cs isn't projected on, so the other atoms' shares take in part of that weight.", "These states are calculated without spin–orbit coupling, which would split Cs 5p and Sn 5p.", "The remaining notes are on the crystal's structure and ground state.", "The gap of a halide in r²SCAN is typically 25 to 35% too narrow, by our tests."], "caution": "Some of these results are doubtful; see the notes after them.", "structure": {"cell": {"a": 6.328, "c": 4.998}, "sites": [["Cs", "2d", "1/3", "2/3", 0.3019], ["Sn", "1a", 0, 0, 0], ["F", "6i", 0.1504, 0.8496, 0.7809]], "relaxed_in": "r²SCAN", "starting_structure": "a calculated one from the Materials Project"}, "values": {"filled_shells": {"Cs 5p": {"electrons_per_atom": 5.9, "centre_eV": -3.76, "lower_mark_eV": -4.1, "upper_mark_eV": -2.4}, "Sn 5s": {"electrons_per_atom": 0.5, "centre_eV": -4.79, "lower_mark_eV": -4.9, "upper_mark_eV": -4.1}, "Sn 5p": {"electrons_per_atom": 0.7, "centre_eV": -2.41, "lower_mark_eV": -3.7, "upper_mark_eV": -1.8}, "F 2p": {"electrons_per_atom": 5.7, "centre_eV": -0.82, "lower_mark_eV": -2.9, "upper_mark_eV": -0.1}}, "shares_within_0.3_eV_of_the_valence_band_top_percent": {"F 2p": 98, "the rest": 2}, "shares_within_0.3_eV_of_the_conduction_band_bottom_percent": {"Sn 5s": 31, "F 2p": 20, "the rest": 49}, "shares_of_the_highest_filled_state_percent": {"F 2p": 99, "the rest": 1}, "shares_of_the_lowest_empty_state_percent": {"Sn 5s": 27, "F 2p": 17, "the rest": 55}}, "ground_state": {"method": "r²SCAN", "program": "our DFT code", "energy_above_hull_meV_per_atom": 0, "magnetic_order": "none"}, "notes_on_the_results": {"notes": ["The highest energy at which Cs 5p holds most of the states is −3.35 eV, and the next band begins 0.85 eV above that.", "The rest of the states lies in shells that aren't named, such as most elements' outer s, or in no orbital, as between the atoms. At the conduction-band bottom it is so large that the named shells are a poor description. Most metals' empty p shells aren't projected on, so their neighbours' counts and shares take in part of that weight.", "The remaining notes are on the crystal's structure and ground state.", "Learned potentials relaxed some other structures of this formula and put them higher, and DFT didn't calculate them, so one may still be lower."]}, "run_times": {"this_property": ["Our DFT code, r²SCAN single point with density of states (9 atoms, 5×5×5 k-mesh, 1,100-point k-mesh for the density of states): 7 s on 16 vCPUs (AMD EPYC)."]}}